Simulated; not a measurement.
{"formula": "CsYSeS", "space_group": "P6_3mc", "property": "Bader charges", "method": {"name": "r²SCAN+rVV10, with Bader's analysis of the density", "program": "our DFT code", "known_error": "In our tests on over 100 crystals, our DFT code's and VASP's mean charges of an element differed by 0.01 e in the median, and by about 0.3 e at most, in perchlorates, where our DFT code's match a calculation with all the electrons."}, "notes": ["A Bader charge is not an oxidation state: in a salt it's usually smaller, and in an alloy it also counts how the atoms share the space.", "Our own script averages the atoms' charges, and gives any maximum of the density on a bond between two like atoms of a non-metal or metalloid to those atoms.", "The remaining notes are on the crystal's structure and ground state.", "The gap in r²SCAN+rVV10 is typically 20 to 30% too narrow, by our tests."], "values": {"mean_charges_e": {"Cs": 0.77, "Y": 2.01, "Se": -1.36, "S": -1.42}, "mean_basin_volumes_Å3": {"Cs": 35.7, "Y": 15.1, "Se": 36.6, "S": 33.4}}, "structure": {"cell": {"a": 4.134, "c": 16.313}, "sites": [["Cs", "2b", "1/3", "2/3", 0], ["Y", "2a", 0, 0, 0.2428], ["Se", "2b", "1/3", "2/3", 0.3408], ["S", "2b", "1/3", "2/3", 0.6553]], "relaxed_in": "r²SCAN+rVV10", "starting_structure": "a calculated one from the Open Quantum Materials Database"}, "ground_state": {"method": "r²SCAN+rVV10", "program": "our DFT code", "energy_above_hull_meV_per_atom": 4, "magnetic_order": "none"}, "run_times": {"this_property": ["Our DFT code, r²SCAN+rVV10 single point with Bader charges (8 atoms, 243 k-points): 18 s on 4 vCPUs (AMD EPYC)."]}}